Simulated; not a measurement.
{"formula": "NbFe2", "space_group": "P6_3/mmc", "property": "electric field gradients and quadrupole couplings", "method": {"name": "r²SCAN", "program": "dft", "known_error": "In our tests on 74 crystals, none a known magnet or with a U, 83 quadrupole couplings lay typically 10% from the measured ones, but small ones can be far off, and in four salts with nearly degenerate d orbitals Fe's Mössbauer splittings were mostly 1.6 to 3 times too large."}, "notes": ["The gradients are for atoms at rest. Vzz is the tensor's principal value of largest size. A coupling is the size of eQVzz/h, for the isotope's tabulated quadrupole moment Q (Stone, IAEA, INDC(NDS)-0833, 2021). A site's number counts its element's sites in the structure's order.", "The gradients are those of the magnetic state, whose order, uneven filling of the orbitals or slight distortion can give a site a gradient or an asymmetry that the structure's symmetry forbids. Where it makes a site's atoms differ, the largest is given. An NQR line leaves out the hyperfine field of that order, which would split it.", "The remaining notes are on the crystal's structure and ground state.", "r²SCAN puts the magnetic metals Cr, Fe and Co too low in energy beside many of their compounds, so one that has been made can seem unstable, most of all where that element is among its competing phases.", "r²SCAN can give a metal moments that are too large, or that the real one lacks, and can choose the wrong order."], "caution": "Some of these results are doubtful; see the notes after them.", "values": {"sites": {"Nb": {"Vzz_1e21_V_per_m2": 0.16, "asymmetry": 0.0, "Vzz_axis": "along c (towards a neighbouring Nb)", "isotope": "93Nb", "quadrupole_coupling_size_MHz": 1.21, "highest_NQR_line_MHz": 0.201}, "Fe1": {"Vzz_1e21_V_per_m2": -5.4, "asymmetry": 0.0}, "Fe2": {"Vzz_1e21_V_per_m2": -4.15, "asymmetry": 0.44}}}, "structure": {"cell": {"a": 4.889, "c": 7.955}, "sites": [["Nb", "4f", "1/3", "2/3", 0.0568], ["Fe", "2a", 0, 0, 0], ["Fe", "6h", 0.8311, 0.6622, 0.25]], "relaxed_in": "r²SCAN", "starting_structure": "a calculated one from the Materials Project"}, "ground_state": {"method": "r²SCAN", "program": "dft", "energy_above_hull_meV_per_atom": 3, "magnetic_order": "ferromagnetic"}, "notes_on_the_results": {"notes": ["By Löwdin's projections, Nb's d orbitals hold 4.43 electrons, and dxy + dx²−y² − (dxz + dyz)/2 − dz² is +0.04, with z along the axis of Vzz. These counts move charge from anions to cations, so they compare only between sites with like neighbours, and to about 0.03 electron. A positive imbalance makes Vzz more positive, but uneven p orbitals, which aren't counted, often outweigh it.", "At Fe1 and Fe2, a coarser mesh of k-points may change the gradient by up to a quarter, or by 0.04 × 10²¹ V/m² where it is small."]}, "run_times": {"this_property": ["r²SCAN single point with electric field gradients, 2 runs (12 atoms, spin-polarised): 19 s (700 k-points) and 40 s (1,352 k-points) on 16 vCPUs (AMD EPYC).", "r²SCAN single point (12 atoms, 700 k-points, spin-polarised): 20 s on 16 vCPUs (AMD EPYC).", "Together these used 21 vCPU-minutes."]}}